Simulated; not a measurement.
{"formula": "RbTiSn2Cl8", "space_group": "P-1", "property": "Bader charges", "method": {"name": "r²SCAN+U+rVV10 (U = 1.4 eV on Ti), with Bader's analysis of the density", "program": "our DFT code", "known_error": "In our tests on over 100 crystals, our DFT code's and VASP's mean charges of an element differed by 0.01 e in the median, and by about 0.3 e at most, in perchlorates, where our DFT code's match a calculation with all the electrons."}, "notes": ["A Bader charge is not an oxidation state: in a salt it's usually smaller, and in an alloy it also counts how the atoms share the space.", "Our own script averages the atoms' charges, and gives any maximum of the density on a bond between two like atoms of a non-metal or metalloid to those atoms.", "The values leave out spin–orbit coupling.", "The remaining notes are on the crystal's structure and ground state.", "In our tests on five chlorides and bromides, the gap in r²SCAN with a U was up to 1.5 eV too narrow.", "r²SCAN+U+rVV10 can choose the wrong magnetic order, or give one to a crystal that really has none.", "A U can give moments to a compound with one d electron that really has none, as it does the metal SrVO₃, and VO₂, whose ions really pair."], "caution": "The crystal's structure or ground state is in some doubt; see the notes after the results.", "values": {"mean_charges_e": {"Rb": 0.89, "Ti": 1.91, "Sn": 1.35, "Cl": -0.69}, "mean_basin_volumes_Å3": {"Rb": 28.1, "Ti": 9.5, "Sn": 24.7, "Cl": 30.2}}, "structure": {"cell": {"a": 6.493, "b": 6.519, "c": 8.384, "alpha": 69.83, "beta": 86.14, "gamma": 86.1}, "sites": [["Rb", "1a", 0, 0, 0], ["Ti", "1b", 0, 0, 0.5], ["Sn", "2i", 0.48, 0.3547, 0.2689], ["Cl", "2i", 0.0814, 0.3154, 0.2322], ["Cl", "2i", 0.2009, 0.7574, 0.3927], ["Cl", "2i", 0.2996, 0.0791, 0.6275], ["Cl", "2i", 0.4645, 0.7502, 0.0057]], "relaxed_in": "r²SCAN+U+rVV10 (U = 1.4 eV on Ti)", "starting_structure": "a calculated one from the Alexandria database"}, "ground_state": {"method": "r²SCAN+U+rVV10", "program": "our DFT code", "energy_above_hull_meV_per_atom": 29, "magnetic_order": "ferromagnetic", "kind_of_order_is_decided_in_this_method": false}, "notes_on_the_results": {"notes": ["The remaining notes are on the crystal's structure and ground state.", "The crystal's relaxation moved far from the starting structure.", "The magnetic order is undecided, since the lowest states are too close to rank with confidence."]}, "run_times": {"this_property": ["Our DFT code, r²SCAN+U+rVV10 single point with Bader charges (12 atoms, 120 k-points, spin-polarised): 46 s on 16 vCPUs (Intel Xeon)."]}}